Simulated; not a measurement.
{"formula": "FeTiO3", "space_group": "R-3", "property": "relaxed structure and ground state", "method": {"name": "PBE", "program": "VASP 6.6.1", "in_general": "The crystal is relaxed with density functional theory in VASP, a plane-wave PAW code, using PBE, a GGA functional, with spin. DFT starts from a learned potential's guess (PET-MAD or PET-OMat) where that lies near the starting structure, and from the starting structure too where the guess goes far. A few collinear magnetic orders are tried wherever a moment survives, and the relaxation keeps the starting symmetry unless such an order lowers it. All this is at 0 K, for perfectly ordered crystals, without zero-point energy, spin–orbit coupling, a Hubbard U or long-range dispersion forces. VASP gives the energies, forces and stresses, and our own optimiser moves the atoms and the cell, with the stress corrected for the finite cutoff.", "caveats": ["The ground state's runs didn't search the filling of the open d or f shell, so a state of lower energy, perhaps with a gap, may have been missed."]}, "caution": "Some of these results are doubtful; see the notes after them.", "structure": {"cell": {"a": 5.08, "c": 14.081}, "sites": [["Fe", "6c", 0, 0, 0.149], ["Ti", "6c", 0, 0, 0.3524], ["O", "18f", 0.0157, 0.3645, 0.9204]], "relaxed_in": "PBE", "starting_structure": "a measured one from the Crystallography Open Database", "before_relaxation": {"space_group": "R-3", "cell": {"a": 5.088, "c": 14.091}, "sites": [["Fe", "6c", 0, 0, 0.1446], ["Ti", "6c", 0, 0, 0.3536], ["O", "18f", 0.0162, 0.373, 0.9217]]}}, "values": {"volume_Å3_per_atom": 10.49, "density_g_per_cm3": 4.8, "formation_energy_eV_per_atom": -2.204, "band_gap_eV": 0.0, "magnetic_order": "ferromagnetic", "net_spin_moment_μB_per_formula_unit": 4.0, "largest_atomic_spin_moment_μB": 3.38}, "measured": ["Measured at an unlisted temperature: a = 5.088 Å and c = 14.091 Å (Yamanaka et al., Physics and Chemistry of Minerals, 2007; COD 9010912). The relaxed volume is 0.4% smaller. In the measured cell, the relaxed fractional coordinates put every atom within 0.07 Å of its measured place."], "notes_on_the_results": {"notes": ["Relaxed FeTiO₃: space group R-3, 10 atoms in the primitive cell, 10.49 Å³ per atom, 4.80 g/cm³", "Neighbours: Fe has 6 O (3 at 2.06 and 3 at 2.16 Å) [FeO₆ octahedron, angles 78 to 99°]. Ti has 6 O (3 at 1.90 and 3 at 2.10 Å) [TiO₆ octahedron, uneven bonds, angles 81 to 101°]. O has 2 Ti at 1.90 and 2.10 Å and 2 Fe at 2.06 and 2.16 Å. The shortest Fe–Ti distance is 2.86 Å, Fe–Fe 2.97 Å and Ti–Ti 2.98 Å.", "Formation energy: −2.204 eV per atom, from ferromagnetic bcc Fe (space group Im-3m), hcp Ti (space group P6_3/mmc) and O₂ molecules.", "Magnetism: ferromagnetic, with a net moment of 4.00 μB per formula unit (μ₀M = 0.889 T). The moments within atomic spheres, whose radii are about 0.4 of each atom's shortest bond and so grow with it, are Fe 3.38, O 0.10 μB.", "This is the lowest state found from 14 collinear starts. On the structure relaxed from parallel spins, rougher runs with fewer k-points give the states these energies in meV per Fe, by the share of Fe–Fe pairs that are opposed: parallel, 0; none at 2.97 Å and half at 4.20 Å, +16.0; none at 2.97 Å and all at 4.20 Å, +31; 1/3 at 2.97 Å and none at 4.20 Å, +47; all at 2.97 Å and all at 4.20 Å, +202. With each relaxed and with the full k-points, the best other state lies 9.9 meV per Fe higher. The list leaves out further states, from +48 up.", "The Fe ions lie on a symmetry axis with their d level partly filled. Uniform strains that split it led to no clearly lower state, but no run started from a Jahn–Teller distortion that alternates from ion to ion. So PBE could have missed a gap that needs such a distortion, or an order of the orbitals or charges.", "Band gap (PBE): none, so it is a metal. The density of states at the Fermi level, averaged over about 0.1 eV, is 0.48 per eV per atom. Its spin polarisation is 100%, in favour of the minority spin. It is a half-metal: the majority spin has a gap of 1.85 eV, with the Fermi level 1.00 eV above the gap's lower edge."]}, "run_times": {"this_calculation": ["VASP, PBE single point, 13 runs (10 atoms): from 37 s (4×4×4 k-mesh, spin-polarised, light settings) to 4.2 min (98 k-points, spin-polarised, light settings) on 16 vCPUs, summing to 22 min.", "VASP, PBE single point, 8 runs (spin-polarised): from 92 s (20 atoms, 64 k-points, light settings) to 57 min (20 atoms, 256 k-points) on 32 vCPUs, summing to 78 min.", "The learned potential PET-OMat, finite-difference Hessian to precondition DFT's relaxation, 2 runs: 8 s (10 atoms) and 10 s (20 atoms) on 4 vCPUs (AMD EPYC).", "VASP, PBE relaxation (10 atoms, 6×6×6 k-mesh, spin-polarised, 4 steps): 5.5 min on 16 vCPUs (Intel Xeon).", "VASP, PBE relaxation (20 atoms, 108 k-points, spin-polarised, 5 steps): 17 min on 32 vCPUs (Intel Xeon).", "VASP, PBE single point with band energies (10 atoms, 8×8×8 k-mesh, bands at 322 k-points, spin-polarised): 10 min on 16 vCPUs (AMD EPYC).", "Together these used 61 vCPU-hours."]}}